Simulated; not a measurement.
{"formula": "BaTi(AsO4)2", "space_group": "C2/m", "property": "lattice thermal conductivity", "of": {"temperature_K": 300}, "method": {"name": "harmonic phonons by finite displacements in r²SCAN", "program": "Our DFT code for the forces and phonopy 4.13 for the interpolation, with our own scripts for the force constants and sums", "known_error": "In our tests of r²SCAN, 11 of 136 crystals with a measured structure had an imaginary mode, and in 7 crystals whose lowest mode was at 20i to 73i cm⁻¹, VASP's lay within 9 cm⁻¹ of it."}, "notes": ["Wavevectors q are in the reciprocal axes of the conventional cell.", "The remaining notes are on the crystal's structure and ground state.", "In a wide-gap oxide of Ti, V, Nb, Ta, Mo or W, the gap in r²SCAN is typically 0 to 15% below the measured edge of absorption, by our tests."], "caution": "Some of these results are doubtful; see the notes after them.", "values": {"conductivity_W_per_m_K": null}, "structure": {"cell": {"a": 8.374, "b": 5.444, "c": 7.82, "beta": 94.44}, "sites": [["Ba", "2a", 0, 0, 0], ["Ti", "2c", 0, 0, 0.5], ["As", "4i", 0.3702, 0, 0.7053], ["O", "4i", 0.226, 0, 0.5433], ["O", "4i", 0.3118, 0, 0.9032], ["O", "8j", 0.0134, 0.2477, 0.3175]], "relaxed_in": "r²SCAN", "starting_structure": "a calculated one from the Materials Project"}, "ground_state": {"method": "r²SCAN", "program": "our DFT code", "energy_above_hull_meV_per_atom": 0, "magnetic_order": "none"}, "notes_on_the_results": {"notes": ["No conductivity was calculated, since the Boltzmann equation needs every phonon to be real.", "There are imaginary modes at 2 of the 6 wavevectors that were calculated. The lowest calculated mode is 38i cm⁻¹ at q = (1, 0, 1/2). It has 64% of its kinetic energy on Ba and 34% on O, and moves the atoms mostly along b. Ba moves furthest. So the crystal would distort at 0 K, unless zero-point motion prevents it. Heat can make such a structure stable, which harmonic phonons can't show."]}, "run_times": {"this_property": ["Our DFT code, r²SCAN single point, 27 runs (12 atoms, 128 k-points): 23 to 34 s each on 4 vCPUs (AMD EPYC), summing to 13 min.", "Our DFT code, r²SCAN single point, 74 runs (24 atoms, 64 k-points): 17 to 29 s each on 16 vCPUs (AMD EPYC), summing to 25 min.", "Our DFT code, r²SCAN DFPT permittivity and Born charges with their ground state (12 atoms, 48 k-points, further k-points of its own for the field's response): 12 s on 16 vCPUs (AMD EPYC).", "phonopy, phonon spectrum and thermal properties from given force constants (12 atoms): 4 s on 4 vCPUs (AMD EPYC).", "phonopy, phonon density of states from given force constants (12 atoms): 2 s on 4 vCPUs (AMD EPYC).", "Together these used 7.7 vCPU-hours."]}}